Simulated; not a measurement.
{"formula": "C18H20N2NiO4", "space_group": "P-1", "property": "spin–orbit splittings at the band edges", "method": {"name": "r²SCAN with spin–orbit coupling", "program": "dft", "known_error": "In our tests on 11 semiconductors with no atom heavier than tellurium, r²SCAN's split-off energies were typically 5% under the measured ones (in Carrier and Wei, arXiv:cond-mat/0403409), while its gaps are usually too narrow, and its spin splittings have had only one test against measurement (Sakano et al., arXiv:1205.3005)."}, "notes": ["The bands, and so the gap, were made self-consistent with spin–orbit coupling, with no atom moved.", "The crystal has an inversion, which with time reversal keeps every level twofold, so no band's spins are split.", "Coordinates of k are in the reciprocal axes of the conventional cell."], "caution": "The crystal's structure or ground state is in some doubt; see the notes after the results.", "values": {"r²SCAN_gap_without_the_coupling_eV": 1.81, "r²SCAN_gap_with_the_coupling_eV": 1.81, "valence_top_at": "zone-boundary point k = (0, 0.5, 0)", "conduction_bottom_at": "near k = (0.49, −0.23, 0.15)", "valence_spin_splitting_meV": 0, "valence_spin_splitting_coefficient_α_eV_Å": 0, "conduction_spin_splitting_meV": 0, "conduction_spin_splitting_coefficient_α_eV_Å": 0}, "structure": {"cell": {"a": 6.387, "b": 7.599, "c": 8.478, "alpha": 97.71, "beta": 109.39, "gamma": 95.87}, "sites": [["N", "2i", 0.1147, 0.1035, 0.8513], ["H", "2i", 0.0333, 0.6714, 0.5155], ["H", "2i", 0.0987, 0.5997, 0.2524], ["H", "2i", 0.1442, 0.4117, 0.1273], ["H", "2i", 0.1668, 0.9908, 0.3049], ["H", "2i", 0.2331, 0.4309, 0.3503], ["H", "2i", 0.2441, 0.1693, 0.6074], ["H", "2i", 0.2666, 0.6455, 0.0432], ["H", "2i", 0.3815, 0.3825, 0.7332], ["H", "2i", 0.404, 0.8312, 0.5474], ["H", "2i", 0.4657, 0.7983, 0.2676], ["Ni", "1a", 0, 0, 0], ["C", "2i", 0.0999, 0.4544, 0.2388], ["C", "2i", 0.124, 0.6458, 0.7788], ["C", "2i", 0.1657, 0.6991, 0.6391], ["C", "2i", 0.2978, 0.6869, 0.9348], ["C", "2i", 0.3163, 0.1828, 0.8742], ["C", "2i", 0.3711, 0.2368, 0.727], ["C", "2i", 0.3731, 0.7893, 0.6562], ["C", "2i", 0.4519, 0.1672, 0.1856], ["C", "2i", 0.4886, 0.2209, 0.042], ["O", "2i", 0.0347, 0.9156, 0.3132], ["O", "2i", 0.2616, 0.075, 0.1785]], "relaxed_in": "r²SCAN+rVV10", "starting_structure": "a measured one from the Crystallography Open Database"}, "ground_state": {"method": "r²SCAN+rVV10", "program": "dft", "energy_above_hull_meV_per_atom": 210, "magnetic_order": "none"}, "notes_on_the_results": {"notes": ["Without the coupling, neither edge is a threefold level that lies clear of the other bands, so no split-off energy is given.", "The remaining notes are on the crystal's structure and ground state.", "In our tests on crystals of molecules, so narrow a gap in r²SCAN+rVV10 was typically 40 to 50% narrower than HSE06's."]}, "run_times": {"this_property": ["r²SCAN single point, 2 runs (45 atoms): 8 s (36 k-points) and 19 s (112 k-points) on 16 vCPUs (Intel Xeon).", "r²SCAN single point with band energies, 2 runs (45 atoms, 36 k-points): 13 s (bands at 47 k-points) and 17 s (bands at 105 k-points) on 16 vCPUs (Intel Xeon).", "r²SCAN+SOC single point with band energies (45 atoms, 36 k-points, with a search for the band edges over many further k-points): 31 s on 16 vCPUs (Intel Xeon).", "Together these used 23 vCPU-minutes."]}}